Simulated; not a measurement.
{"formula": "MgFeVO4", "space_group": "P4_1", "property": "magnetic ordering temperature, exchange couplings and magnons", "method": {"name": "r²SCAN linear response, with a classical Monte Carlo", "program": "The DFT code and UppASD 6.0.2"}, "notes": ["The spins are turned slightly, with all the electrons free to relax, and the energy is mapped on E = −Σ J e·e over pairs of unit vectors, so a positive J favours parallel spins.", "In a ferrimagnet the Curie–Weiss temperature describes only the susceptibility far above the transition, and says little about the transition itself.", "The magnons are from linear spin-wave theory without anisotropy.", "The response leaves out the U with which the crystal was relaxed.", "The Curie–Weiss temperature is much rougher than an ordering temperature, and can have the wrong sign where couplings compete.", "A coupling's neighbours are the number of such pairs that an atom of its first site has, on average.", "An element's sites are numbered as they come in the structure.", "The remaining notes are on the crystal's structure and ground state.", "In our tests on oxides, the gap in r²SCAN with a U missed measured ones by 0.5 eV on average, and was about as often too wide as too narrow.", "r²SCAN+U can choose the wrong magnetic order, or give one to a crystal that really has none.", "With a U, an order of the d orbitals can distort a crystal far more than it really does."], "structure": {"cell": {"a": 5.987, "c": 8.391}, "sites": [["Mg", "4a", 0.2466, 0.2501, 0], ["Fe", "4a", 0.0015, 0.2514, 0.6219], ["V", "4a", 0.2524, 0.4994, 0.3768], ["O", "4a", 0.0195, 0.2477, 0.3835], ["O", "4a", 0.0251, 0.7441, 0.3667], ["O", "4a", 0.247, 0.486, 0.6134], ["O", "4a", 0.2557, 0.5201, 0.1361]], "relaxed_in": "r²SCAN+U (U = 2.5 eV on Fe and 1 eV on V)", "starting_structure": "a calculated one from the Open Quantum Materials Database"}, "values": {"curie_temperature_K": 258, "mean_field_temperature_K": 414, "curie_weiss_temperature_K": -149, "model_keeps_the_order": true, "magnon_bandwidth_meV": 164, "spin_wave_stiffness_meV_Å2": 202, "exchange_stiffness_pJ_per_m": 3.2, "mean_spins_with_what_they_induce_μB": {"Fe": 4.79, "V": 1.79}, "chief_couplings": [{"pair": "Fe–V", "distance_Å": 2.95, "neighbours": 1, "spins": "opposed", "J_meV": -33.4}, {"pair": "Fe–V", "distance_Å": 2.99, "neighbours": 2, "spins": "opposed", "J_meV": -20.1}, {"pair": "Fe–V", "distance_Å": 3.02, "neighbours": 1, "spins": "opposed", "J_meV": -8.0}, {"pair": "Fe–V", "distance_Å": 5.93, "neighbours": 1, "spins": "opposed", "J_meV": -1.0}, {"pair": "Fe–V", "distance_Å": 5.93, "neighbours": 1, "spins": "opposed", "J_meV": 0.3}, {"pair": "Fe–V", "distance_Å": 5.93, "neighbours": 2, "spins": "opposed", "J_meV": -0.1}, {"pair": "V–V", "distance_Å": 2.97, "neighbours": 2, "spins": "parallel", "J_meV": 15.4}, {"pair": "Fe–Fe", "distance_Å": 2.99, "neighbours": 2, "spins": "parallel", "J_meV": 8.2}]}, "ground_state": {"method": "r²SCAN+U", "program": "dft", "energy_above_hull_meV_per_atom": 15, "magnetic_order": "ferrimagnetic"}, "notes_on_the_results": {"notes": ["In this calculation it is an insulator, with a gap of 0.29 eV. That is judged on a k-mesh, between whose points so narrow a gap may close. The moments on O1 (0.21 μB) and O2 (0.21 μB) count as induced, and not as spins. Induced moments are by Hirshfeld's partitioning.", "All of one atom's couplings add up to: Fe +97.9, V +115 meV. In such a sum each counts as positive where it favours this order. The model fades them out between 7 and 14 Å, and each sum is of the faded ones, though the chief couplings are given whole. In the model, parallel spins lie 84 meV per spin above this order, with the structure held.", "In the model this order is stable against every small turn, so no spiral, canting or other order lies lower.", "The response is on a k-mesh of 108 points, with a smearing of 0.05 eV.", "With the same couplings, quantum spins that all had one S would have mean-field and Curie–Weiss temperatures (S + 1)/S times as large as these classical ones. But the model's moments differ in size, and if the real spins do too, no such factor holds.", "For Cr, Mn, Fe and Ni, r²SCAN's couplings are usually too strong (judging by Alaei et al., arXiv:2504.15764). Classical spins order too low, which partly hides that in the temperature.", "The remaining notes are on the crystal's structure and ground state.", "The crystal's structure is within 0.1 Å of space group P4_122.", "The crystal's relaxation began in space group P4_122 with 28 atoms in the primitive cell, and didn't keep that symmetry."]}, "run_times": {"this_property": ["r²SCAN single point (28 atoms, 64 k-points, spin-polarised, light settings): 26 s on 16 vCPUs (Intel Xeon).", "r²SCAN single point with exchange couplings (28 atoms, 108 k-points, spin-polarised): 8.7 min on 16 vCPUs (Intel Xeon).", "UppASD, classical Heisenberg Monte Carlo temperature scan with the model's ground state and spin waves (8 spins and 1,224 couplings per cell, supercells of some thousands of spins): 2.2 min on 2 vCPUs (AMD EPYC).", "Together these used 2.5 vCPU-hours."]}}